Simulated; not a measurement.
{"series": "A molecule breaks one of a surface atom's bonds (the etchant: HF; the proton's relay: HF; the surface: Si(100)-(2×1), with one NH₂ and one H on each dimer, and every NH₂ on the same side of the row; the site: 1; the atom's end groups: (NH₂); the atom's bonds to the solid: 3; the kind of bond: one to the solid)", "what_changes": "the bond", "about": "These values are gathered from the members' own records, and the series may have further members that aren't given here. A pair of members is compared in the methods that have both. The methods disagree on it if two put it in opposite orders, each by more than any stated margin, and it's otherwise too close to tell if one is within that margin. Signs are counted likewise. A percentage is null where the mean size is within the margin. Agreement between methods doesn't show that they're right.", "quantities": [{"quantity": "the adsorption energy, in eV", "methods_and_checks": ["Plane-wave PAW DFT on slabs in VASP 6.6.1, with no zero-point terms. A learned potential proposed the structures, r²SCAN+rVV10 converged them, and any other method is a single point on those. Where 17 saddles from the same search were set against experiments, mostly for small molecules on silicon and metals, r²SCAN+rVV10's energy from the gas was off by 0.38 eV on average (70% of their mean size), and too low in 16. Against seven measured activation energies of eliminations from silanes, halodisilanes and germanes in the gas, r²SCAN+rVV10 with zero-point terms was off by 0.18 eV on average (8%), and missed our mark on the changes between like reactions (0.28 eV off, or about 100% of their mean size). On those molecules ωB97M-V (7%) and CCSD(T) (5%) met our marks. The highest step of one atom's removal didn't predict the measured activation energies of eight whole etches of Si and SiO₂, and missed our mark. Three of those, all by halogens or their atoms, had a stage for which no path to a stable product was found, and the other five were off by 0.8 eV on average (about 80%). These checks, and any counts of repeated searches, are from calculations in our DFT code, another code. The quickest 26 of 28 steps that were searched afresh in both codes had the same sort of outcome, though in one a search found only a part of the path. Their r²SCAN+rVV10 barriers and other energies differed by a mean 0.018 eV (under 2%), and by at most 0.05 eV but for two reaction energies (0.13 and 0.28 eV), whose searches probably found different products. The other 2 weren't compared. RPBE has no dispersion term, so can put a state that dispersion binds, as it does a large adsorbed molecule, far too high. The methods' agreement is therefore also counted without it. A value “on a cluster” is a hybrid's on the slab, corrected to the named method on a cluster that is cut from it, and so isn't independent of that hybrid's."], "members": [{"member": "to *Si (a back bond)", "note": "Its own record lists a doubt. On its path the second molecule reacts by itself, and relays no proton, and the first only takes its place afterwards.", "r²SCAN+rVV10": -1.7, "HSE06-D3(BJ)": -1.55, "rev-vdW-DF2": -1.64, "RPBE": -0.94, "ωB97M-V on a cluster": -1.52}, {"member": "to *SiH (a dimer bond)", "note": "Its own record lists a doubt. Its path starts with one bond already parted, for which no saddle was located.", "r²SCAN+rVV10": -1.7, "HSE06-D3(BJ)": -1.55, "rev-vdW-DF2": -1.64, "RPBE": -0.94, "ωB97M-V on a cluster": -1.52}], "agreement": {"margin": 0.03, "all methods but RPBE and ωB97M-V on a cluster": {"on_each_member's_sign": {"agree": 2, "disagree": 0}, "on_each_pair's_order": {"agree": 0, "disagree": 0, "too_close_to_tell": 1}}, "all methods": {"on_each_member's_sign": {"agree": 2, "disagree": 0}, "on_each_pair's_order": {"agree": 0, "disagree": 0, "too_close_to_tell": 1}}, "HSE06-D3(BJ) against r²SCAN+rVV10": {"on_each_member's_sign": {"agree": 2, "disagree": 0}, "on_each_pair's_order": {"agree": 0, "disagree": 0, "too_close_to_tell": 1}, "mean_difference": 0.15, "mean_absolute_difference_as_percent_of_the_mean_size": 8.8, "mean_absolute_difference_in_changes_between_members_as_percent_of_their_mean_size": null}, "rev-vdW-DF2 against r²SCAN+rVV10": {"on_each_member's_sign": {"agree": 2, "disagree": 0}, "on_each_pair's_order": {"agree": 0, "disagree": 0, "too_close_to_tell": 1}, "mean_difference": 0.06, "mean_absolute_difference_as_percent_of_the_mean_size": 3.5, "mean_absolute_difference_in_changes_between_members_as_percent_of_their_mean_size": null}, "RPBE against r²SCAN+rVV10": {"on_each_member's_sign": {"agree": 2, "disagree": 0}, "on_each_pair's_order": {"agree": 0, "disagree": 0, "too_close_to_tell": 1}, "mean_difference": 0.76, "mean_absolute_difference_as_percent_of_the_mean_size": 44.7, "mean_absolute_difference_in_changes_between_members_as_percent_of_their_mean_size": null}, "ωB97M-V on a cluster against r²SCAN+rVV10": {"on_each_member's_sign": {"agree": 2, "disagree": 0}, "on_each_pair's_order": {"agree": 0, "disagree": 0, "too_close_to_tell": 1}, "mean_difference": 0.18, "mean_absolute_difference_as_percent_of_the_mean_size": 10.6, "mean_absolute_difference_in_changes_between_members_as_percent_of_their_mean_size": null}}}, {"quantity": "the reaction energy, in eV", "methods_and_checks": ["Plane-wave PAW DFT on slabs in VASP 6.6.1, with no zero-point terms. A learned potential proposed the structures, r²SCAN+rVV10 converged them, and any other method is a single point on those. Where 17 saddles from the same search were set against experiments, mostly for small molecules on silicon and metals, r²SCAN+rVV10's energy from the gas was off by 0.38 eV on average (70% of their mean size), and too low in 16. Against seven measured activation energies of eliminations from silanes, halodisilanes and germanes in the gas, r²SCAN+rVV10 with zero-point terms was off by 0.18 eV on average (8%), and missed our mark on the changes between like reactions (0.28 eV off, or about 100% of their mean size). On those molecules ωB97M-V (7%) and CCSD(T) (5%) met our marks. The highest step of one atom's removal didn't predict the measured activation energies of eight whole etches of Si and SiO₂, and missed our mark. Three of those, all by halogens or their atoms, had a stage for which no path to a stable product was found, and the other five were off by 0.8 eV on average (about 80%). These checks, and any counts of repeated searches, are from calculations in our DFT code, another code. The quickest 26 of 28 steps that were searched afresh in both codes had the same sort of outcome, though in one a search found only a part of the path. Their r²SCAN+rVV10 barriers and other energies differed by a mean 0.018 eV (under 2%), and by at most 0.05 eV but for two reaction energies (0.13 and 0.28 eV), whose searches probably found different products. The other 2 weren't compared. RPBE has no dispersion term, so can put a state that dispersion binds, as it does a large adsorbed molecule, far too high. The methods' agreement is therefore also counted without it. A value “on a cluster” is a hybrid's on the slab, corrected to the named method on a cluster that is cut from it, and so isn't independent of that hybrid's."], "members": [{"member": "to *Si (a back bond)", "note": "Its own record lists a doubt. On its path the second molecule reacts by itself, and relays no proton, and the first only takes its place afterwards. It's to the lowest product found, which is at another bond or site than the path. The path's own is -0.75 eV in r²SCAN+rVV10.", "r²SCAN+rVV10": -0.95, "HSE06-D3(BJ)": -0.71, "rev-vdW-DF2": -0.81, "RPBE": -0.33}, {"member": "to *SiH (a dimer bond)", "note": "Its own record lists a doubt. It's to the lowest product found. The path's own is -1.54 eV in r²SCAN+rVV10.", "r²SCAN+rVV10": -1.57, "HSE06-D3(BJ)": -1.38, "rev-vdW-DF2": -1.4, "RPBE": -0.84}], "agreement": {"margin": 0.03, "all methods but RPBE": {"on_each_member's_sign": {"agree": 2, "disagree": 0}, "on_each_pair's_order": {"agree": 1, "disagree": 0}}, "all methods": {"on_each_member's_sign": {"agree": 2, "disagree": 0}, "on_each_pair's_order": {"agree": 1, "disagree": 0}}, "HSE06-D3(BJ) against r²SCAN+rVV10": {"on_each_member's_sign": {"agree": 2, "disagree": 0}, "on_each_pair's_order": {"agree": 1, "disagree": 0}, "mean_difference": 0.215, "mean_absolute_difference_as_percent_of_the_mean_size": 17.1, "mean_absolute_difference_in_changes_between_members_as_percent_of_their_mean_size": 8.1}, "rev-vdW-DF2 against r²SCAN+rVV10": {"on_each_member's_sign": {"agree": 2, "disagree": 0}, "on_each_pair's_order": {"agree": 1, "disagree": 0}, "mean_difference": 0.155, "mean_absolute_difference_as_percent_of_the_mean_size": 12.3, "mean_absolute_difference_in_changes_between_members_as_percent_of_their_mean_size": 4.8}, "RPBE against r²SCAN+rVV10": {"on_each_member's_sign": {"agree": 2, "disagree": 0}, "on_each_pair's_order": {"agree": 1, "disagree": 0}, "mean_difference": 0.675, "mean_absolute_difference_as_percent_of_the_mean_size": 53.6, "mean_absolute_difference_in_changes_between_members_as_percent_of_their_mean_size": 17.7}}}]}